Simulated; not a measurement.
{"formula": "MoTe2", "space_group": "P6_3/mmc", "property": "a dopant's or impurity's charge states, levels and formation energy", "of": {"defect": "B on Te's site"}, "series": ["Guests on Te's site in MoTe2 (P6_3/mmc)", "B on Te's site in different crystals"], "results": {"r²SCAN+rVV10": {"method": {"name": "r²SCAN+rVV10 supercell at one k-point, searched from several starting structures in PBEsol, corrected for its size, and set against HSE06's band edges, with the energies of the states that are stable or nearly so from a larger supercell of 114 atoms at four k-points", "program": "VASP 6.6.1 for the supercells and the alignment of the band edges, and our DFT code for the host's permittivities, gap in HSE06 and competing phases, with our own scripts for the search, the relaxations and the size correction", "known_error": "As it's run here, against 16 measured levels of s and p elements on a site (12 in Si or Ge), this method was 0.09 eV off on average, or 7% of the gap (34% at worst), where guessing mid-gap is 31% off. That passed our mark. It gave no value for 2 more. The tests of the method as it's run here weren't blind: the calculation, and our rules for which values count, were refined after results on those cases had been seen, though nothing was fitted to them. Formation energies were checked only for 8 interstitial 3d metals in Si, and were 0.43 eV (16%) from measured ones on average, and mostly too low.", "formation_energies": "They are VASP's, all raised by 0.04 eV, which is our DFT code's difference from it on single points at a charge of −1, each with its own elements. That is because VASP's PAW files here are lighter."}, "values": {"host_band_gap_in_HSE06_eV": 1.19, "stable_charges": [0, -1], "further_charges_may_be_stable": true, "transition_levels": [{"charges": "0/-1", "above_valence_band_eV": 0.42, "below_conduction_band_eV": 0.77}], "formation_energy_with_fermi_level_at_valence_band_top_eV": {"0": 2.87, "-1": 3.28}, "formation_energy_with_fermi_level_in_mid_gap_eV": 2.69, "growth_for_these_energies": {"favours_the_defect": "most", "chemical_potentials_from_elements_at_0_K_eV": {"B": -0.3, "Te": -0.07}, "in_equilibrium_with": ["solid MoB₂ from the Materials Project"]}, "unpaired_electrons": {"0": 1, "-1": 0}}, "bader_charges": {"method": "Bader's partition of r²SCAN+rVV10's density in our DFT code, on VASP's structures and spins, in units of e. They are usually much smaller than formal charges.", "by_the_cell's_charge": {"+1": {"guest": -0.51, "atom_that_it_replaces": -0.34, "nearest_neighbours": [{"element": "Mo", "count": 3, "mean_charge": 0.73, "in_the_perfect_crystal": 0.68}, {"element": "Te", "count": 1, "mean_charge": -0.13, "in_the_perfect_crystal": -0.34}]}, "0": {"guest": -0.51, "atom_that_it_replaces": -0.34, "nearest_neighbours": [{"element": "Mo", "count": 3, "mean_charge": 0.71, "in_the_perfect_crystal": 0.68}, {"element": "Te", "count": 1, "mean_charge": -0.19, "in_the_perfect_crystal": -0.34}]}, "−1": {"guest": -0.5, "atom_that_it_replaces": -0.34, "nearest_neighbours": [{"element": "Mo", "count": 3, "mean_charge": 0.69, "in_the_perfect_crystal": 0.68}, {"element": "Te", "count": 1, "mean_charge": -0.25, "in_the_perfect_crystal": -0.34}]}}}, "second_code": {"method": "Our DFT code repeated the stable states in r²SCAN+rVV10 as single points on VASP's structures and spins, with its own PAW files and its own energies of the elements. It then searched each for a lower electronic state, with the spin free and the atoms held. The structures, the band edges, any change in a larger supercell and any hydrogen-like estimate are taken from the first calculation, so those aren't checked.", "levels_above_valence_band": {"(0/−1)": {"VASP_eV": 0.42, "dft_eV": 0.43, "difference_as_percent_of_the_gap": 0.8}}, "formation_energy_from_the_elements_in_mid_gap": {"VASP_eV": 2.42, "dft_eV": 2.46, "difference_as_percent": 1.6}, "search_by_charge": {"+1": "It found no state more than 0.05 eV lower.", "0": "It found no state more than 0.05 eV lower.", "−1": "It found no state more than 0.05 eV lower."}}, "g0w0": {"method": "Our DFT code ran G₀W₀ from r²SCAN, without spin–orbit coupling, on the host's own cell, with a k-mesh of 5×5×2, and on the defect's closed shells, with the supercell's 54 sites and one k-point. A closed shell's quasiparticle gives the level with the atoms held, and our own code corrects that for the cell's size, taking its charge as a point. It also adds the change that treating the layers as dielectric slabs makes to r²SCAN+rVV10's level in that cell. VASP's energy of the relaxation that follows is added where an electron leaves, and subtracted where one arrives. A level that takes several electrons at once is the mean of its steps. These levels weren't converged in the cell's size or checked against measurements, and a d or f level can depend strongly on the functional from which G₀W₀ starts.", "host's_gap_eV": 1.09, "levels": {"(0/−1)": {"r²SCAN+rVV10's_level_as_percent_of_HSE06's_gap": 35, "G₀W₀'s_level_above_its_valence_band_eV": 0.3, "as_percent_of_its_gap": 27, "steps": [{"from_charge": -1, "to_charge": 0, "G₀W₀'s_level_with_the_atoms_held_eV": 0.23, "r²SCAN+rVV10's_relaxation_energy_eV": 0.1, "change_in_a_larger_supercell_eV": -0.04}]}}}}, "HSE06": {"method": {"name": "HSE06 supercell at one k-point, with the atoms relaxed from where r²SCAN+rVV10 left them after a search in PBEsol, and corrected for its size, with r²SCAN+rVV10's changes of energy in a larger supercell of 114 atoms at four k-points", "program": "Our DFT code, after the semilocal runs in VASP 6.6.1, with our own scripts for the search, the relaxations and the size correction", "known_error": "As it's run here, against 18 measured levels of s and p elements on a site (13 in Si or Ge), this method was 0.08 eV off on average, or 9% of the gap (36% at worst), and mostly too high, where guessing mid-gap is 32% off. That passed our mark. The tests of the method as it's run here weren't blind: the calculation, and our rules for which values count, were refined after results on those cases had been seen, though nothing was fitted to them."}, "values": {"host_band_gap_eV": 1.21, "stable_charges": [0, -1], "transition_levels": [{"charges": "0/-1", "above_valence_band_eV": 0.3, "below_conduction_band_eV": 0.91}]}, "second_code": {"method": "For a random sample, VASP repeated this study in HSE06 with its own PAW files, from the same structures of r²SCAN's, which it relaxed. It shares the host's gap, the step from the supercell's k-point to the valence-band top, the permittivity and r²SCAN's changes in a larger supercell. It tried only the spins that r²SCAN had, and made no search for a lower state.", "levels_above_valence_band": {"(0/−1)": {"dft_eV": 0.3, "VASP_eV": 0.3, "difference_as_percent_of_the_gap": 0.2}}, "formation_energy_from_the_elements_in_mid_gap": {"dft_eV": 2.32, "VASP_eV": 2.33, "difference_as_percent": 0.7}}}, "DD-RSH-CAM": {"method": {"name": "DD-RSH-CAM supercell at one k-point, with the atoms relaxed from where r²SCAN+rVV10 left them after a search in PBEsol, and corrected for its size, with r²SCAN+rVV10's changes of energy in a larger supercell of 114 atoms at four k-points", "program": "Our DFT code, after the semilocal runs in VASP 6.6.1, with our own scripts for the search, the relaxations and the size correction", "known_error": "As it's run here, against 16 measured levels of s and p elements on a site (13 in Si or Ge), this method was 0.10 eV off on average, or 10% of the gap (42% at worst), and mostly too high, where guessing mid-gap is 31% off. That passed our mark. It gave no value for 2 more. The tests of the method as it's run here weren't blind: the calculation, and our rules for which values count, were refined after results on those cases had been seen, though nothing was fitted to them."}, "values": {"host_band_gap_eV": 1.14, "stable_charges": [0, -1], "transition_levels": [{"charges": "0/-1", "above_valence_band_eV": 0.32, "below_conduction_band_eV": 0.82}]}, "second_code": {"method": "For a random sample, VASP repeated this study in DD-RSH-CAM with its own PAW files, from the same structures of r²SCAN's, which it relaxed. It shares the host's gap, the step from the supercell's k-point to the valence-band top, the permittivity and r²SCAN's changes in a larger supercell. It tried only the spins that r²SCAN had, and made no search for a lower state.", "levels_above_valence_band": {"(0/−1)": {"dft_eV": 0.32, "VASP_eV": 0.33, "difference_as_percent_of_the_gap": 1.0}}}}}, "formation_energy_from_the_elements_in_mid_gap": {"about": "The guest comes from its element at 0 K, and any atom that it replaces returns to its own, so no compound limits their chemical potentials. The Fermi level is in the middle of HSE06's gap, and each method has its own lowest charge there. The elements have r²SCAN's structures and magnetic orders in each method, but for weak moments and moves worth under 0.05 eV, and any change that r²SCAN found in a larger supercell is added in each. Unless it's noted otherwise, the r²SCAN and rev-vdW-DF2 values are VASP's, shifted by our DFT code's difference from it on single points in r²SCAN. The HSE06 value comes from the same code and supercells as its levels, with no dispersion forces. The rev-vdW-DF2 value comes from single points in VASP on r²SCAN's structures and spins, at each charge within 0.5 eV of the lowest in r²SCAN. HSE06's and rev-vdW-DF2's formation energies haven't been checked against measurements.", "r²SCAN+rVV10": {"program": "VASP, shifted towards our DFT code", "charge": -1, "energy_eV": 2.46}, "HSE06": {"program": "our DFT code", "charge": -1, "energy_eV": 2.32, "by_charge_with_fermi_level_at_valence_band_top_eV": {"0": 2.62, "−1": 2.92}}, "rev-vdW-DF2": {"program": "VASP, shifted towards our DFT code", "charge": -1, "energy_eV": 2.43}, "agreement": {"on_the_sign": "they agree", "spread_eV": 0.14, "spread_as_percent_of_the_mean_size": 6}}, "explaining_quantities": {"about": "These are for the first supercell, and the charges that came out stable, except those whose energy is only an estimate. Each functional relaxes from the last one's structure, and stops once it's predicted to gain under 8 meV more (16 in r²SCAN, after its first step), so distances may be a few hundredths of an Å off its own minimum, or still the last one's. One k-point can split bonds that should be equal, by as much as 6% for a soft centre in a narrow gap, and so a splitting of that size doesn't show a real distortion. A guest's move off its site may be false too. Orbitals are Kohn–Sham ones at the supercell's one k-point, which misses the band edges, and count from that functional's own valence-band top with no correction for the cell's charge, so they aren't transition levels. The nearest atoms needn't all be bonded.", "host_band_edges_on_r²SCAN+rVV10's_structure_with_the_mean_potentials_aligned": {"r²SCAN+rVV10": {"valence_band_top_eV": 0.0, "conduction_band_bottom_eV": 0.86}, "HSE06": {"valence_band_top_eV": -0.25, "conduction_band_bottom_eV": 0.94}}, "host_static_permittivity_in_r²SCAN_principal_values": [8.9, 20.4, 20.4], "r²SCAN+rVV10": {"moments_and_shares": "within VASP's atomic spheres", "nearest_atoms_of_the_replaced_atom_Å": {"Mo": [2.72, 2.72, 2.72]}, "by_charge": {"+1": {"is_settled": false, "nearest_atoms_Å": {"Mo": [2.08, 2.19, 2.21], "Te": [2.43]}, "guest_off_its_site_Å": 1.15, "largest_move_of_a_host_atom_Å": 0.14, "the_cell's_moment_μB": 0, "highest_filled_orbital": {"eV": -0.2, "percent_on_the_guest": 0}, "lowest_empty_orbital": {"eV": 0.09, "percent_on_the_guest": 3}}, "0": {"no_atom_moved_in_this_functional": true, "nearest_atoms_Å": {"Mo": [2.11, 2.18, 2.18], "Te": [2.52]}, "guest_off_its_site_Å": 1.12, "largest_move_of_a_host_atom_Å": 0.08, "the_cell's_moment_μB": 1, "moment_on_the_guest_μB": 0.02, "highest_filled_orbital": {"eV": -0.07, "percent_on_the_guest": 2}, "lowest_empty_orbital": {"eV": 0.28, "percent_on_the_guest": 4}}, "-1": {"no_atom_moved_in_this_functional": true, "nearest_atoms_Å": {"Mo": [2.14, 2.16, 2.17], "Te": [2.57]}, "guest_off_its_site_Å": 1.08, "largest_move_of_a_host_atom_Å": 0.07, "the_cell's_moment_μB": 0, "highest_filled_orbital": {"eV": 0.17, "percent_on_the_guest": 4}, "lowest_empty_orbital": {"eV": 1.14, "percent_on_the_guest": 0}}}}, "HSE06": {"moments_and_shares": "Hirshfeld's and Voronoi's, in our DFT code", "nearest_atoms_of_the_replaced_atom_Å": {"Mo": [2.7, 2.71, 2.71]}, "by_charge": {"0": {"nearest_atoms_Å": {"Mo": [2.1, 2.19, 2.19], "Te": [2.44]}, "guest_off_its_site_Å": 1.15, "largest_move_of_a_host_atom_Å": 0.08, "the_cell's_moment_μB": 1, "moment_on_the_guest_μB": 0.03, "highest_filled_orbital": {"eV": -0.13, "percent_on_the_guest": 2}, "lowest_empty_orbital": {"eV": 0.63, "percent_on_the_guest": 8}}, "-1": {"no_atom_moved_in_this_functional": true, "nearest_atoms_Å": {"Mo": [2.13, 2.15, 2.16], "Te": [2.53]}, "guest_off_its_site_Å": 1.08, "largest_move_of_a_host_atom_Å": 0.07, "the_cell's_moment_μB": 0, "highest_filled_orbital": {"eV": 0.13, "percent_on_the_guest": 6}, "lowest_empty_orbital": {"eV": 1.5, "percent_on_the_guest": 0}}}}, "DD-RSH-CAM": {"moments_and_shares": "Hirshfeld's and Voronoi's, in our DFT code", "nearest_atoms_of_the_replaced_atom_Å": {"Mo": [2.7, 2.71, 2.71]}, "by_charge": {"0": {"nearest_atoms_Å": {"Mo": [2.1, 2.19, 2.19], "Te": [2.44]}, "guest_off_its_site_Å": 1.15, "largest_move_of_a_host_atom_Å": 0.08, "the_cell's_moment_μB": 1, "moment_on_the_guest_μB": 0.03, "highest_filled_orbital": {"eV": -0.11, "percent_on_the_guest": 3}, "lowest_empty_orbital": {"eV": 0.62, "percent_on_the_guest": 8}}, "-1": {"no_atom_moved_in_this_functional": true, "nearest_atoms_Å": {"Mo": [2.13, 2.15, 2.17], "Te": [2.54]}, "guest_off_its_site_Å": 1.08, "largest_move_of_a_host_atom_Å": 0.07, "the_cell's_moment_μB": 0, "highest_filled_orbital": {"eV": 0.14, "percent_on_the_guest": 6}, "lowest_empty_orbital": {"eV": 1.45, "percent_on_the_guest": 0}}}}}, "structure": {"host": {"relaxed_in": "r²SCAN+rVV10", "relaxed_by": "our DFT code", "cell": {"a": 3.542, "c": 14.181}, "sites": [["Mo", "2c", "1/3", "2/3", 0.25], ["Te", "4f", "1/3", "2/3", 0.6235]], "starting_structure": "a measured one from the Crystallography Open Database"}, "defect_in_r²SCAN+rVV10": {"supercell_vectors_Å": [[10.627, 0.0, 0.0], [5.313, 9.203, 0.0], [0.0, 0.0, 14.181]], "the_16_nearest_atoms_from_the_guest_by_charge_Å": {"+1, not settled": [["Mo", -1.72, -0.97, 0.65], ["Mo", 1.93, -0.85, 0.59], ["Mo", 0.22, 2.12, 0.59], ["Te", 0.11, 0.08, 2.43], ["Te", -1.65, -2.93, -1.23], ["Te", -3.38, 0.06, -1.22], ["Te", 1.85, -2.9, -1.22], ["Te", -1.6, 3.08, -1.21], ["Te", 3.6, 0.1, -1.26], ["Te", 1.88, 3.1, -1.27], ["Mo", 0.1, -3.96, 0.56], ["Mo", -3.4, 2.09, 0.56], ["Mo", 3.59, 2.09, 0.59], ["Te", -1.69, -3.03, 2.41], ["Te", -3.48, 0.08, 2.41], ["Te", 1.9, -2.97, 2.35]], "0": [["Mo", -1.72, -0.99, 0.71], ["Mo", 1.85, -0.93, 0.69], ["Mo", 0.12, 2.07, 0.68], ["Te", 0.06, 0.04, 2.52], ["Te", -1.7, -2.98, -1.15], ["Te", -3.43, 0.02, -1.14], ["Te", 1.8, -2.96, -1.14], ["Te", -1.67, 3.04, -1.14], ["Te", 3.55, 0.04, -1.16], ["Te", 1.81, 3.05, -1.17], ["Mo", 0.05, -4.03, 0.64], ["Mo", -3.46, 2.06, 0.64], ["Mo", 3.57, 2.07, 0.65], ["Te", -1.73, -3.06, 2.46], ["Te", -3.52, 0.03, 2.46], ["Te", -1.71, 3.11, 2.43]], "-1": [["Mo", -1.73, -1.01, 0.75], ["Mo", 0.01, 2.03, 0.75], ["Mo", 1.77, -1.01, 0.75], ["Te", 0.01, 0.0, 2.57], ["Te", -3.47, 0.0, -1.09], ["Te", -1.73, 3.01, -1.1], ["Te", -1.73, -3.02, -1.09], ["Te", 1.75, 3.01, -1.09], ["Te", 1.75, -3.01, -1.1], ["Te", 3.49, 0.0, -1.09], ["Mo", -3.52, 2.05, 0.69], ["Mo", 0.02, -4.08, 0.69], ["Mo", 3.56, 2.05, 0.69], ["Te", -3.55, 0.0, 2.5], ["Te", -1.76, -3.09, 2.5], ["Te", -1.77, 3.08, 2.5]]}}}, "notes": {"on all the methods": ["Charges from +1 to −3 were calculated, in a supercell of 54 atoms whose images lie 10.6 Å apart. There, at one mean-value k-point, away from Γ, VASP relaxed 37 defect structures with PBEsol, and then, with r²SCAN+rVV10, the best at each charge that the defect held. A relaxation stops, often at its first step in the second functional, once it is predicted to gain under 4 meV more in the first or 8 meV in the second (16 after its first step), and that gain is counted. One that runs out of steps may have up to 50 meV left. The size correction (after Kumagai and Oba) uses a static permittivity of 9 to 20 by axis. That correction takes the crystal as uniform, and served for the search's comparisons of sites, structures and spins in PBEsol and r²SCAN+rVV10, and for relaxation energies. For the formation energies and levels it was then replaced, in each functional and supercell, by a like correction for a Gaussian charge in a stack of dielectric slabs, one for each layer, with 0.5 Å of vacuum between them and the same overall permittivities. That includes a dipole across the nearest gap between layers, whose size was matched to the far atoms' potentials. None of the tests against measurements used the slabs. Of the structures in PBEsol, 20 began from random distortions, at charges of +1, 0 and −1. Where PBEsol left other forms near the best there, the lowest few were relaxed in r²SCAN+rVV10 too. That stage found no clearly lower state that is counted.", "Each layer's mean position in its plane was held, since in a supercell one defect can make whole layers slide, as it couldn't in a large crystal.", "Only the nearest neighbours are listed, so longer bonds may be left out.", "Every value leaves out spin–orbit coupling, which in r²SCAN+rVV10 hardly changes the host's gap.", "The host was relaxed with its symmetry kept. On a coarser k-mesh that both codes took, VASP's gap with the supercell's PAW files differs from our DFT code's in HSE06 by −0.004 eV (−0.3%), and in DD-RSH-CAM by +0.008 eV (+0.7%).", "DD-RSH-CAM's share of exact exchange comes from the electronic permittivity in r²SCAN, and wasn't made self-consistent. Fitted to the screening in the random-phase approximation on r²SCAN's bands, its inverse range is 1.32 Å⁻¹.", "The search can still miss a lower structure. In 91 settled defects of a random sample, twelve further random starting structures at each charge that they held lowered the least energy at some Fermi level by over 0.1 eV in 11, in r²SCAN's first supercell. The median of those falls was 0.4 eV (17% of the gap), and the largest 1.9 eV. Counting unstable charges too, 27 of 424 states fell by over 0.1 eV. This record's values include no such further random structures.", "To scale any error here, 0.1 eV is 8.4% of this crystal's gap in HSE06. The tests and other runs of ours that the methods' notes cite mostly used earlier builds of the programs."], "on r²SCAN+rVV10": ["Aligned by the mean electrostatic potential, HSE06's valence-band top lies 0.25 eV below r²SCAN+rVV10's, and its conduction-band bottom 0.08 eV above r²SCAN+rVV10's, whose gap is 0.86 eV with the supercell's settings. Unless it is said below, a deep level stays put while those edges move, so its depth changes by that edge's shift.", "With r²SCAN+rVV10, VASP also relaxed the states that are stable or nearly so in a larger supercell, of 114 atoms whose images lie 15.4 Å apart, and corrected them likewise. That changed their energies by +0.05 eV at +1, 0.00 eV at 0, −0.04 eV at 0 with the hole trapped and −0.04 eV at −1. In that cell they and the perfect crystal were last relaxed with four k-points in place of one, which by itself changed their energies by up to 0.01 eV, except that a state with a trapped or a widely spread carrier kept one, and takes that change from a state without it. The results include those changes, while the structures and the relaxation that follows a capture are the first cell's. Any other charge takes the change of the nearest one that was repeated without a trapped carrier. Counting from the valence-band top, the first cell alone gave (+1/0) at 0.20 eV; (0/−1) at 0.45 eV. Not all of that is settled.", "At a charge of −1, it has 3 Mo at 2.14 to 2.17 Å and 1 Te at 2.57 Å, where Te had 3 Mo at 2.72 Å, and lies 1.1 Å off the site. At a charge of 0, with one unpaired electron and 70% of the atoms' spin on two Mo, it has 3 Mo at 2.11 to 2.18 Å and 1 Te at 2.52 Å, where Te had 3 Mo at 2.72 Å, and lies 1.1 Å off the site. At a charge of +1, it has 3 Mo at 2.08 to 2.21 Å and 1 Te at 2.43 Å, where Te had 3 Mo at 2.72 Å, and lies 1.1 Å off the site.", "At a charge of 0 the defect can capture an electron from the conduction-band bottom, which frees 0.77 eV. The atoms then move, by 1.7 amu^½ Å in mass-weighted distance, and give 0.10 eV to phonons, so the emission peaks at 0.67 eV. By the forces that set off that motion, the phonons' mean energy is 38 meV, and so the Huang–Rhys factor is 2.7. That makes the band 0.15 eV wide at half its height in the cold, and 0.19 eV at 300 K. The two states' parabolas cross 1.1 eV up, which is the classical barrier to capture without light. Any error in HSE06's gap passes into these energies. Stiff modes rule the phonons' mean energy, so the Huang–Rhys factor is a lower bound. In our tests of an earlier version of this method in GaN, emission peaks were 0.15 to 0.9 eV too low, or 4 to 26% of its gap.", "The energy at a charge of +1 turns on whether one of its orbitals shifts with a band edge from r²SCAN to HSE06, so neither that nor its levels are settled. Whether a charge more positive than 0 is stable isn't known, since that turns on an energy that this method can't give.", "These numbers aren't settled, and are only for information. With the Fermi level at the valence-band top, the formation energy came out at 2.71 eV at a charge of +1. Counted from the valence-band top, the runs put the level (+1/0) at 0.15 eV.", "The chemical potentials rest on energies at 0 K in r²SCAN+rVV10, by our DFT code, of the elements, the host and any competing phases, each relaxed within its symmetry and searched for lower magnetic states in small cells. Those phases were picked from lists of known and predicted crystals by earlier calculations and learned potentials' estimates, so one may have been missed. Unmeasured cells that seem to be only the host with a little of the guest weren't counted.", "The formation energy depends only on the difference between the two chemical potentials, and other pairs may give the same."], "on HSE06": ["Our DFT code then relaxed the perfect cell and four of the defect's structures in HSE06, on the same lattice but without dispersion forces. The perfect cell's atoms moved by up to 0.02 Å, which gained 0.15 eV, and the defect's structures were given the same moves beforehand. The valence-band top and the gap of 1.21 eV are HSE06's by our DFT code for the crystal's own cell, whose atoms were relaxed likewise, but on a k-mesh and with its symmetry kept. That widened the gap by 0.02 eV.", "At each structure's end our DFT code searched for a lower electronic state, with the net spin free. The atoms were held in that search, so it can miss a state that is lower only once they have moved. For the states that count it found none more than 0.03 eV lower.", "With r²SCAN+rVV10, VASP also relaxed the states that are stable or nearly so in a larger supercell, of 114 atoms whose images lie 15.4 Å apart, and corrected them likewise. That changed their energies by +0.05 eV at +1, 0.00 eV at 0 and −0.04 eV at −1. In that cell they and the perfect crystal were last relaxed with four k-points in place of one, which by itself changed their energies by up to 0.01 eV, except that a state with a trapped or a widely spread carrier kept one, and takes that change from a state without it. HSE06 wasn't run in that cell, and its energies at those charges are given the same changes. Any other charge takes the change of the nearest one that was repeated without a trapped carrier. Where its own hole is spread and not trapped, that state takes the change of the one without it.", "As the Fermi level rises through the gap, the defect's charge goes from 0 to −1. (0/−1) lies 0.30 eV above the valence-band top and 0.91 eV below the conduction-band bottom. No positive state was found to be stable in the gap (though the crossing (+1/0) lies only 0.02 eV inside the valence band).", "Counting from the valence-band top, the study from r²SCAN+rVV10's energies, in HSE06's gap of 1.19 eV on r²SCAN's structure, has (+1/0) at 0.15 eV; (0/−1) at 0.42 eV. Not all of that study's levels are settled.", "At a charge of −1, it has 3 Mo at 2.13 to 2.16 Å and 1 Te at 2.53 Å, where Te had 3 Mo at 2.71 Å, and lies 1.1 Å off the site. At a charge of 0, with one unpaired electron and 64% of the atoms' spin on two Mo, it has 3 Mo at 2.10 to 2.19 Å and 1 Te at 2.44 Å, where Te had 3 Mo at 2.71 Å, and lies 1.2 Å off the site.", "The defect's own relaxation in HSE06 gained 0.01 eV at +1, 0.01 eV at 0 and 0.00 eV at −1.", "At a charge of 0 the defect can capture an electron from the conduction-band bottom, which frees 0.91 eV. The atoms then move, by 1.8 amu^½ Å in mass-weighted distance, and give 0.13 eV to phonons, so the emission peaks at 0.78 eV. By the forces that set off that motion, the phonons' mean energy is 44 meV, and so the Huang–Rhys factor is 2.9. That makes the band 0.18 eV wide at half its height in the cold, and 0.21 eV at 300 K. The two states' parabolas cross 1.2 eV up, which is the classical barrier to capture without light. Any error in HSE06's gap passes into these energies. Stiff modes rule the phonons' mean energy, so the Huang–Rhys factor is a lower bound. This hybrid's light, as it's calculated here, wasn't checked against measurement."], "on DD-RSH-CAM": ["Our DFT code then relaxed the perfect cell and four of the defect's structures in DD-RSH-CAM, on the same lattice but without dispersion forces. The perfect cell's atoms moved by up to 0.02 Å, which gained 0.10 eV, and the defect's structures were given the same moves beforehand. The valence-band top and the gap of 1.14 eV are DD-RSH-CAM's by our DFT code for the crystal's own cell, whose atoms were relaxed likewise, but on a k-mesh and with its symmetry kept. That widened the gap by 0.01 eV. DD-RSH-CAM's share of exact exchange falls from 100% at short range to 6% at long range, which is the inverse of the crystal's electronic permittivity, and is half way between at 0.4 Å. Where a band edge is made of d levels whose shell isn't full, DD-RSH-CAM's gap can be far too wide: by 1 to 3 eV in the monoxides from MnO to NiO (Liu et al., 2020, J. Phys.: Condens. Matter 32, 015502). In our tests it is 0.7 eV too wide in TiO₂, whose shell is empty, and in LiCoO₂, whose cobalt has no moment, it is 6.5 eV where HSE06 gives 4.2.", "At each structure's end our DFT code searched for a lower electronic state, with the net spin free. The atoms were held in that search, so it can miss a state that is lower only once they have moved. For the states that count it found none more than 0.03 eV lower.", "With r²SCAN+rVV10, VASP also relaxed the states that are stable or nearly so in a larger supercell, of 114 atoms whose images lie 15.4 Å apart, and corrected them likewise. That changed their energies by +0.05 eV at +1, 0.00 eV at 0 and −0.04 eV at −1. In that cell they and the perfect crystal were last relaxed with four k-points in place of one, which by itself changed their energies by up to 0.01 eV, except that a state with a trapped or a widely spread carrier kept one, and takes that change from a state without it. DD-RSH-CAM wasn't run in that cell, and its energies at those charges are given the same changes. Any other charge takes the change of the nearest one that was repeated without a trapped carrier. Where its own hole is spread and not trapped, that state takes the change of the one without it.", "As the Fermi level rises through the gap, the defect's charge goes from 0 to −1. (0/−1) lies 0.32 eV above the valence-band top and 0.82 eV below the conduction-band bottom. No positive state was found to be stable in the gap (though +1 misses by under 0.01 eV).", "Counting from the valence-band top, the study from r²SCAN+rVV10's energies, in HSE06's gap of 1.2 eV, has (+1/0) at 0.15 eV; (0/−1) at 0.42 eV. That puts (+1/0) 1.04 eV and (0/−1) 0.77 eV below HSE06's conduction-band bottom. Not all of that study's levels are settled.", "At a charge of −1, it has 3 Mo at 2.13 to 2.17 Å and 1 Te at 2.54 Å, where Te had 3 Mo at 2.71 Å, and lies 1.1 Å off the site. At a charge of 0, with one unpaired electron and 61% of the atoms' spin on two Mo, it has 3 Mo at 2.10 to 2.19 Å and 1 Te at 2.44 Å, where Te had 3 Mo at 2.71 Å, and lies 1.2 Å off the site.", "The defect's own relaxation in DD-RSH-CAM gained 0.01 eV at +1, 0.01 eV at 0 and 0.00 eV at −1.", "At a charge of 0 the defect can capture an electron from the conduction-band bottom, which frees 0.82 eV. The atoms then move, by 1.8 amu^½ Å in mass-weighted distance, and give 0.13 eV to phonons, so the emission peaks at 0.69 eV. By the forces that set off that motion, the phonons' mean energy is 43 meV, and so the Huang–Rhys factor is 2.9. That makes the band 0.17 eV wide at half its height in the cold, and 0.21 eV at 300 K. The two states' parabolas cross 0.95 eV up, which is the classical barrier to capture without light. Any error in DD-RSH-CAM's gap passes into these energies. Stiff modes rule the phonons' mean energy, so the Huang–Rhys factor is a lower bound. This hybrid's light, as it's calculated here, wasn't checked against measurement."]}, "run_times": ["HSE06 single point, with a search for lower states, in our DFT code, 2 runs (54 atoms): 211 to 699 s each on 8 vCPUs (AMD EPYC, Intel Xeon).", "HSE06 relaxation, with a search for lower states, in our DFT code, 5 runs (54 atoms): 520 to 1,125 s each on 8 vCPUs (AMD EPYC, Intel Xeon).", "HSE06 band edges of the host in our DFT code (6 atoms): 5 s on 16 vCPUs (AMD EPYC).", "HSE06 relaxation of the host's own cell in our DFT code (6 atoms): 12 s on 8 vCPUs (AMD EPYC).", "HSE06 band edges of the host in our DFT code (6 atoms): 23 s on 8 vCPUs (Intel Xeon).", "DD-RSH-CAM single point, with a search for lower states, in our DFT code, 2 runs (54 atoms): 204 to 1,652 s each on 8 vCPUs (AMD EPYC, Intel Xeon).", "DD-RSH-CAM relaxation, with a search for lower states, in our DFT code, 5 runs (54 atoms): 336 to 1,299 s each on 8 vCPUs (AMD EPYC).", "DD-RSH-CAM band edges of the host in our DFT code (6 atoms): 8 s on 16 vCPUs (AMD EPYC).", "DD-RSH-CAM relaxation of the host's own cell in our DFT code (6 atoms): 12 s on 8 vCPUs (AMD EPYC).", "DD-RSH-CAM band edges of the host in our DFT code (6 atoms): 22 s on 8 vCPUs (Intel Xeon).", "HSE06 single point of a reference in our DFT code, 2 runs (3 to 12 atoms): 18 to 22 s each on 8 vCPUs (AMD EPYC).", "r²SCAN+rVV10 single point, with a search for lower states, in our DFT code, 4 runs (54 atoms): 156 to 213 s each on 8 vCPUs (AMD EPYC).", "r²SCAN+rVV10 single point of a reference in our DFT code, 2 runs (3 to 12 atoms): 3 to 18 s each on 8 vCPUs (AMD EPYC, Intel Xeon).", "G₀W₀ of the host in our DFT code (6 atoms): 19 s on 16 vCPUs (AMD EPYC).", "G₀W₀ of a doped supercell in our DFT code (54 atoms): 110 s on 16 vCPUs (AMD EPYC)."]}